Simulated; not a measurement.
{"formula": "BaGeO3", "space_group": "P2_12_12_1", "property": "point defect", "of": {"defect": "interstitial O"}, "method": {"name": "r²SCAN supercell at one k-point, searched from several starting structures in PBEsol, relaxed in VASP, given its energies by single points in our DFT code, corrected for its size, and set against HSE06's band edges", "program": "VASP 6.6.1 for the supercells' structures, with our DFT code for their energies, our DFT code for the band edges and the permittivity, and pydefect 0.10.1 for the correction", "known_error": "This sort of defect wasn't checked systematically, but donors' levels deeper than 0.1 eV were 0.4 eV from measured ones on average, and anion vacancies' 0.6 eV; formation energies were 0.5 eV off for Schottky and Frenkel pairs, nearly all in halides, and a like calculation of neutral oxygen vacancies was 0.8 eV off. All those tests but the oxygen vacancies' had VASP's energies for the supercells, and not our DFT code's. The cells weren't relaxed again in our DFT code, which would usually change the energies only slightly. A capture's relaxation and emission peak are more sensitive to that."}, "notes": ["Charges from +2 to −2 were calculated, in a supercell of 80 atoms whose images lie 10.9 Å apart. There, at one mean-value k-point, away from Γ, VASP relaxed 16 defect structures with PBEsol, and then, with r²SCAN, the best at each charge that the defect held. A relaxation stops, often at its first step in the second functional, once it is predicted to gain under 4 meV more in the first or 8 meV in the second, and that gain is counted. One that runs out of steps may have up to 50 meV left. The size correction (after Kumagai and Oba) uses a static permittivity of 10.2 to 11.7 by axis.", "The remaining notes are on the crystal's structure and ground state.", "A real form can lie above another if it is made at high pressure or temperature. DFT can also misrank two forms, as r²SCAN puts rutile above anatase, and hcp Co above bcc.", "The gap in r²SCAN is typically 20 to 30% too narrow, by our tests."], "caution": "Some of these results are doubtful; see the notes after them.", "structure": {"cell": {"a": 4.625, "b": 5.735, "c": 12.875}, "sites": [["Ba", "4a", 0.2237, 0.1828, 0.3606], ["Ge", "4a", 0.1742, 0.8074, 0.5762], ["O", "4a", 0.2099, 0.2865, 0.9492], ["O", "4a", 0.2368, 0.1026, 0.5884], ["O", "4a", 0.2443, 0.6156, 0.6757]], "relaxed_in": "r²SCAN", "starting_structure": "a calculated one from the Materials Project"}, "values": {"host_band_gap_eV": 5.49, "stable_charges": [2, 1, 0, -1, -2], "transition_levels": [{"charges": "+2/+1", "above_valence_band_eV": 0.1, "below_conduction_band_eV": 5.38}, {"charges": "+1/0", "above_valence_band_eV": 1.4, "below_conduction_band_eV": 4.09}, {"charges": "0/-1", "above_valence_band_eV": 3.03, "below_conduction_band_eV": 2.46}, {"charges": "-1/-2", "above_valence_band_eV": 3.29, "below_conduction_band_eV": 2.2}], "formation_energy_with_fermi_level_at_valence_band_top_eV": {"+2": 0.71, "+1": 0.81, "0": 2.21, "-1": 5.24, "-2": 8.53}, "formation_energy_with_fermi_level_in_mid_gap_eV": 2.21, "growth_for_these_energies": {"favours_the_defect": "most", "chemical_potentials_from_elements_at_0_K_eV": {"O": -1.1}, "in_equilibrium_with": ["O₂ gas at 1000 K and 1 bar"]}, "opposite_growth": {"chemical_potentials_from_elements_at_0_K_eV": {"O": -2.92}, "in_equilibrium_with": ["elemental Ge", "solid Ba₂GeO₄ from the Materials Project"], "adds_to_formation_energy_eV": 1.82}, "unpaired_electrons": {"+2": 0, "+1": 1, "0": 0, "-1": 1, "-2": 0}, "capture_of_a_carrier": {"charge_before": -1, "captures": "hole", "zero_phonon_line_eV": 3.03, "relaxation_energy_eV": null, "mean_phonon_energy_meV": null, "huang_rhys_factor": null, "classical_barrier_to_nonradiative_capture_eV": null, "emission_peak_if_radiative_eV": null, "emission_width_at_300_K_eV": null}}, "ground_state": {"method": "r²SCAN", "program": "our DFT code", "energy_above_hull_meV_per_atom": 15, "magnetic_order": "none"}, "notes_on_the_results": {"notes": ["Aligned by the mean electrostatic potential, HSE06's valence-band top lies 0.80 eV below r²SCAN's, and its conduction-band bottom 0.34 eV above r²SCAN's, whose gap is 4.35 eV with the supercell's settings. Unless it is said below, a deep level stays put while those edges move, so its depth changes by that edge's shift.", "The formation energies and levels are from single points in our DFT code with r²SCAN, at the same k-point, on the structures that VASP relaxed: the perfect cell's and the defect's at charges of +2, +1, 0, −1 and −2. The elements' energies are our DFT code's too, as the chemical potentials are. The structures, the spins, the orbitals that decide which states count and the relaxation that follows a capture are VASP's. So are r²SCAN's own gap and band edges above, and the energy by which the perfect crystal traps a carrier, which therefore compares only roughly with the energies here.", "At a charge of −2, it has 2 Ge at 1.87 to 2.11 Å and 2 Ba at 2.57 to 2.68 Å, and 2 O atoms have moved 0.9 to 1.0 Å away from it. At a charge of −1, with one unpaired electron and 89% of the atoms' spin on two O, it has 1 Ge at 1.87 Å, 1 O at 2.21 Å and 2 Ba at 2.72 Å, and 2 O atoms have moved 0.8 to 1.1 Å away from it. At a charge of 0, it has 1 O at 1.51 Å. At a charge of +1, with one unpaired electron and 76% of the atoms' spin on two O, it has 1 O at 1.40 Å. At a charge of +2, it has 2 O at 1.44 to 1.60 Å, and one O atom has moved 0.9 Å towards it.", "From its element at 0 K, whatever else that would form, it costs 1.10 eV less.", "At a charge of −1 the defect can capture a hole from the valence-band top, which frees 3.03 eV. The energy that the atoms then give to phonons is uncertain, since before they move the captured carrier may lie partly in a band, so it isn't given, and nor is what follows from it. Any error in HSE06's gap passes into these energies. The hole is taken from its band's edge, though by this method it first traps itself in this crystal, by 0.87 eV, which would lower the zero-phonon line by as much.", "That near the valence-band top, and at so high a charge, (+2/+1) may not lie in the gap at all, given the error of the correction for the cell's size.", "O₂ is taken as no richer than at 1000 K and 1 bar, and all else is at 0 K. With the Fermi level less than 1.22 eV below the conduction-band bottom its energy is below zero, so it would form until it had pushed the Fermi level back.", "The level (+2/+1) lies inside r²SCAN's own valence band, and would leave the gap if it moved with that edge to HSE06's. By this method, the last hole at a charge of +2 is bound hardly more deeply, if at all, than one that traps itself in the perfect crystal, which gains 0.87 eV with its self-interaction avoided. So it may belong or pass to the host, and that charge may not be stable. Each charge's spin was chosen in PBEsol, at a k-point that splits degenerate levels, so a higher one may be the true one. Only its likeliest places were calculated, so a lower one may have been missed. Only the nearest neighbours are listed, so longer bonds may be left out. HSE06 often makes so wide a gap too narrow, by a few tenths of an eV or, in the widest, by over 2 eV, so levels may lie further from one edge or both than is given, and one just inside the true gap may be missed. The edges' error also passes into the formation energies of charged states, and of those with a shallow or localised carrier.", "The remaining notes are on the crystal's structure and ground state.", "The crystal lies 15 meV per atom above another structure of this formula, one from OQMD in space group C2/c."]}, "run_times": {"this_property": ["Our DFT code, r²SCAN single point, 7 runs: from 19 s (20 atoms, 24 k-points) to 2.5 min (81 atoms, 1 k-point, spin-polarised, charged cell) on 4 vCPUs (Intel Xeon), summing to 9.6 min.", "Our DFT code, HSE06 single point with band energies (20 atoms, 18 k-points, bands at 2 k-points): 2.7 min on 16 vCPUs (Intel Xeon).", "Our DFT code, r²SCAN single point with band energies (20 atoms, 64 k-points, bands at 4 k-points): 25 s on 4 vCPUs (Intel Xeon 6975P-C).", "Our DFT code, r²SCAN DFPT Γ-point phonons, permittivity and Born charges with their ground state (20 atoms, 24 k-points, further k-points of its own for the field's response): 7.3 min on 4 vCPUs (Intel Xeon Platinum 8259CL).", "pydefect, finite-size charge corrections, 16 runs: 2 to 5 s each on 4 vCPUs (AMD EPYC), summing to 46 s.", "Its runs, timed or not, include those on the perfect crystal, and any on an element, but not those behind its hull of competing phases."]}}